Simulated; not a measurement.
{"material": "amorphous SiO₂/largely crystalline HfO₂ with an oxide layer of 50% Gd and 50% Yb", "family": "dipole layers between amorphous silica and largely crystalline hafnia", "design": {"dopant": "Gd", "codopant": "Yb", "share": 50}, "added_cations_1e14_per_cm2": {"Gd": 3.63, "Yb": 3.63}, "method": "Learned potentials made this structure. NEP89 quenched the two films, and PET-MAD relaxed them, and then, with every mass set to 25 u, melted the middle of the stack at 5000 K, held it at 3200 K for 4.5 ps, cooled it to 1400 K in 9 ps and then to 100 K, and relaxed it. r²SCAN in VASP at 420 eV (PAW, Γ point, dipole correction) then relaxed it for up to 12 steps, towards 0.12 eV/Å. Atoms tagged 0 stayed where the potentials put them, and those tagged 2 moved as one body. A threshold shift is the vacuum step of a blank, which is the same stack with a layer of HfO₂, less this stack's. The learned potential is poor for open 4f shells, so it melted Y in place of Gd, and only the DFT relaxation tells the two apart. There Gd is trivalent, with its 4f electrons held in the core, so their levels are left out of the gap. The learned potential is poor for open 4f shells, so it melted Lu in place of Yb, and only the DFT relaxation tells the two apart. There Yb is trivalent, with its 4f electrons held in the core, so their levels are left out of the gap. Our DFT code has no PAW file of Eu, Gd or Yb with 4f in the core, so VASP calculated these cells. The undoped ones are our DFT code's.", "check_against_measurements": "This method missed its check: for six elements, differences between mean shifts were 0.32 V off, where 0.25 was allowed and predicting no change gives 0.44. That supports a large change's direction, and not its size. The other quantities are unchecked. Measured with Gd alone, in other stacks: about −0.35 V from a cap of unknown dose, though +0.11 V without the gate's silicon overlayer (Caraveo-Frescas et al., Applied Physics Letters, 2012). No measured shift was compared for Yb.", "limits": "There is no silicon channel, gate metal or fixed charge, and the layer was put at the interface by hand. The potentials have no explicit long-range electrostatics. PET-MAD's energies favour large dipoles more than r²SCAN's do, so it probably exaggerates differences between layers. The slab's free faces can set its gap. The melt's height is fixed by an assumed volume for each oxide, which the added thickness mostly repeats.", "note": "This is one small glass. Its step scatters from glass to glass by 0.6 to 1.2 V, depending on the layer, so only the mean of many is a prediction. A state's shares are of its weight inside VASP's PAW spheres, and another division would give other shares.", "zero_of_the_shifts": "The blank only adds HfO₂ to HfO₂, which should shift nothing, yet its vacuum step lies 0.26 ± 0.05 V from that of the stack with no layer, for an unknown cause. So the zero of these shifts is unsure by about that much, and those from the blank were mostly more negative than the measured ones.", "threshold_shift_of_all_cells_V": {"mean": -0.424, "standard_error": 0.083, "cells": 128, "mean_from_the_stack_with_no_layer": -0.159}, "r2SCAN": {"vacuum_step_hafnia_less_silica_eV": -1.725, "slab_gap_eV": 3.7, "highest_filled_state_shares": {"O": 0.86, "Si": 0.01, "Hf": 0.01, "Yb": 0.09, "Gd": 0.04}, "lowest_empty_state_shares": {"O": 0.15, "Si": 0.0, "Hf": 0.85, "Yb": 0.0, "Gd": 0.0}, "threshold_shift_V": 0.435, "largest_force_left_eV_per_angstrom": 0.254, "dopants": {"Gd": {"effective_coordination_number": 5.35, "oxygen_bond_angstrom": 2.295, "share_of_its_oxygens_on_Si": 0.63, "share_of_its_oxygens_on_Hf": 0.32}, "Yb": {"effective_coordination_number": 4.8, "oxygen_bond_angstrom": 2.189, "share_of_its_oxygens_on_Si": 0.41, "share_of_its_oxygens_on_Hf": 0.47}}, "Si_O_Si_bridges": 41, "oxygens_on_one_Si": 14, "O_O_bonds": 0}, "structure_from_the_learned_potentials": {"cell_angstrom": [10.5, 10.5, 29.0], "elements": "O O O Si O Si Si Si Si O O O Si O O Si O O Si O Si O O Si O Si O Si O Si O O O O O Si O O Si O Si O O O O O O Si O O O O O O O Si O Si Si Si Si O Si O O O O O Si O O O O Hf O Hf Hf O O O O O O O O O Hf Hf O O O Hf O Hf O O O O Hf O Hf O O O Hf O Hf Hf O O O O Hf Hf Hf O Hf Hf O Hf O O O Hf Hf Hf O O O Hf O Hf O O O O O O O O Hf O O O O O Yb Yb Yb O O O Gd Gd O Gd O Yb O O Gd O O O", "tags": "10100111100101111100001100001000111111010101001000010001111010110101010022122122122221112121112222212211211121221221111211112212122111212111122211111111111111111111", "positions_angstrom": [[2.681, 5.434, 10.236], [8.64, 5.703, 7.423], [2.622, 9.953, 9.028], [5.654, 4.928, 6.613], [6.681, 10.021, 8.722], [6.247, 1.049, 8.967], [9.518, 5.595, 13.199], [3.018, 6.64, 11.332], [1.597, 4.808, 9.185], [6.353, 4.644, 8.059], [8.553, 8.902, 7.304], [9.346, 2.536, 11.47], [1.719, 0.686, 8.404], [6.872, 0.378, 12.1], [8.623, 6.147, 11.916], [10.278, 9.267, 10.594], [7.554, 1.818, 9.56], [0.791, 8.339, 9.716], [2.967, 1.622, 5.834], [2.766, 3.223, 5.523], [8.082, 9.222, 8.802], [2.188, 3.916, 7.892], [7.817, 7.855, 9.742], [0.386, 3.357, 11.579], [8.873, 7.211, 5.275], [7.969, 4.474, 8.269], [9.904, 9.843, 5.263], [2.728, 4.519, 6.477], [0.164, 4.605, 12.584], [0.227, 0.651, 5.804], [0.451, 7.987, 6.645], [4.494, 1.259, 5.341], [5.148, 1.181, 10.168], [9.265, 10.025, 9.567], [8.212, 4.321, 9.85], [2.376, 8.382, 9.211], [0.54, 10.195, 11.633], [6.615, 7.771, 12.172], [8.563, 2.838, 5.882], [1.393, 1.508, 9.693], [8.208, 5.837, 5.852], [4.399, 1.637, 12.545], [2.876, 1.287, 7.429], [4.728, 2.79, 14.974], [8.455, 3.114, 7.495], [5.592, 3.574, 5.747], [8.64, 4.584, 14.099], [9.53, 8.482, 6.091], [0.432, 0.506, 7.42], [6.58, 5.996, 5.804], [1.726, 0.815, 5.142], [4.414, 6.31, 12.07], [4.114, 5.325, 6.738], [0.811, 6.047, 8.431], [7.326, 1.817, 5.466], [7.994, 7.544, 11.366], [4.85, 7.864, 14.316], [4.749, 3.679, 16.295], [5.475, 7.004, 13.103], [1.43, 6.865, 7.179], [5.74, 1.429, 11.718], [1.761, 5.754, 6.028], [7.97, 2.931, 10.648], [0.568, 3.962, 10.081], [8.563, 4.352, 5.196], [1.859, 7.094, 12.307], [5.712, 1.647, 7.58], [3.379, 7.94, 10.366], [5.797, 2.002, 6.009], [9.232, 8.59, 11.703], [2.737, 7.598, 7.809], [9.898, 2.016, 5.5], [8.223, 3.106, 22.044], [9.697, 10.105, 23.429], [1.212, 0.076, 17.93], [9.698, 3.105, 23.429], [1.859, 8.355, 22.326], [9.641, 4.606, 19.579], [0.492, 4.853, 23.796], [2.972, 6.605, 22.041], [8.166, 2.022, 14.22], [5.693, 6.607, 21.847], [8.551, 1.356, 23.857], [3.3, 4.855, 23.855], [8.221, 6.608, 22.045], [0.836, 1.586, 15.313], [5.629, 3.14, 19.664], [0.425, 10.237, 19.728], [0.492, 8.356, 23.8], [1.124, 8.61, 15.671], [5.692, 10.105, 21.848], [5.442, 10.03, 19.805], [1.145, 8.351, 20.103], [0.393, 6.486, 19.691], [0.446, 3.104, 21.841], [5.741, 1.355, 23.804], [2.975, 3.105, 22.041], [8.552, 8.357, 23.858], [4.446, 3.104, 23.431], [4.341, 1.186, 19.432], [7.11, 1.356, 22.333], [3.299, 1.356, 23.854], [4.328, 4.796, 19.79], [2.504, 10.262, 13.356], [7.111, 4.856, 22.331], [6.183, 4.46, 16.285], [5.361, 6.698, 19.658], [7.935, 8.43, 18.256], [0.443, 10.104, 21.842], [6.823, 4.916, 20.101], [0.444, 6.606, 21.842], [8.553, 4.858, 23.856], [2.813, 1.413, 18.082], [7.108, 8.357, 22.334], [1.862, 4.854, 22.326], [1.735, 3.174, 18.128], [2.951, 5.014, 18.239], [0.02, 10.296, 16.03], [9.31, 4.851, 16.756], [4.443, 10.105, 23.432], [9.075, 9.804, 19.182], [7.264, 3.053, 18.36], [4.337, 8.44, 19.864], [8.097, 5.01, 18.287], [1.86, 1.356, 22.325], [9.697, 6.606, 23.429], [9.215, 6.895, 18.693], [5.741, 4.854, 23.801], [1.687, 1.363, 20.207], [4.444, 6.604, 23.431], [5.696, 3.104, 21.847], [8.092, 1.151, 18.535], [6.89, 8.281, 20.154], [6.664, 10.098, 18.136], [3.299, 8.355, 23.853], [4.417, 3.13, 17.821], [0.492, 1.356, 23.797], [6.791, 1.341, 20.237], [1.685, 4.907, 20.182], [9.684, 1.655, 19.637], [0.495, 3.138, 19.761], [2.971, 10.106, 22.042], [8.22, 10.106, 22.045], [5.74, 8.355, 23.806], [3.393, 0.887, 16.383], [6.74, 6.716, 17.911], [8.832, 0.616, 12.831], [10.39, 6.968, 16.271], [1.066, 8.681, 13.481], [10.171, 6.736, 14.146], [6.097, 5.76, 13.947], [1.312, 6.212, 17.918], [6.652, 3.661, 13.979], [9.622, 2.969, 15.485], [9.846, 9.962, 14.206], [5.202, 6.535, 16.0], [1.479, 2.418, 12.272], [2.895, 1.473, 14.446], [9.087, 1.197, 16.831], [9.092, 8.664, 16.646], [2.567, 0.733, 11.36], [4.152, 6.609, 18.005], [3.583, 4.855, 16.213], [6.664, 2.934, 11.684]]}, "structure_after_r2SCAN": {"cell_angstrom": [10.5, 10.5, 29.0], "elements": "O O O Si O Si Si Si Si O O O Si O O Si O O Si O Si O O Si O Si O Si O Si O O O O O Si O O Si O Si O O O O O O Si O O O O O O O Si O Si Si Si Si O Si O O O O O Si O O O O Hf O Hf Hf O O O O O O O O O Hf Hf O O O Hf O Hf O O O O Hf O Hf O O O Hf O Hf Hf O O O O Hf Hf Hf O Hf Hf O Hf O O O Hf Hf Hf O O O Hf O Hf O O O O O O O O Hf O O O O O Yb Yb Yb O O O Gd Gd O Gd O Yb O O Gd O O O", "tags": "10100111100101111100001100001000111111010101001000010001111010110101010022122122122221112121112222212211211121221221111211112212122111212111122211111111111111111111", "positions_angstrom": [[2.732, 5.43, 10.184], [8.64, 5.703, 7.423], [2.633, 9.961, 9.029], [5.654, 4.928, 6.613], [6.681, 10.021, 8.722], [6.254, 1.05, 8.962], [9.609, 5.605, 13.214], [3.071, 6.618, 11.285], [1.61, 4.813, 9.172], [6.353, 4.644, 8.059], [8.553, 8.902, 7.304], [9.401, 2.516, 11.406], [1.719, 0.686, 8.404], [7.02, 0.351, 12.078], [8.772, 6.146, 11.893], [10.312, 9.26, 10.575], [7.573, 1.813, 9.53], [0.822, 8.328, 9.712], [2.967, 1.622, 5.834], [2.766, 3.223, 5.523], [8.082, 9.222, 8.802], [2.188, 3.916, 7.892], [7.866, 7.844, 9.733], [0.417, 3.331, 11.567], [8.873, 7.211, 5.275], [7.969, 4.474, 8.269], [9.904, 9.843, 5.263], [2.728, 4.519, 6.477], [0.205, 4.523, 12.653], [0.227, 0.651, 5.804], [0.451, 7.987, 6.645], [4.494, 1.259, 5.341], [5.193, 1.167, 10.209], [9.279, 10.022, 9.57], [8.219, 4.32, 9.85], [2.405, 8.388, 9.205], [0.586, 10.178, 11.626], [6.695, 7.681, 12.147], [8.563, 2.838, 5.882], [1.39, 1.511, 9.691], [8.208, 5.837, 5.852], [4.557, 1.552, 12.645], [2.876, 1.287, 7.429], [4.924, 2.682, 15.072], [8.455, 3.114, 7.495], [5.592, 3.574, 5.747], [8.702, 4.662, 14.148], [9.53, 8.482, 6.091], [0.432, 0.506, 7.42], [6.58, 5.996, 5.804], [1.726, 0.815, 5.142], [4.474, 6.271, 11.992], [4.114, 5.325, 6.738], [0.811, 6.047, 8.431], [7.326, 1.817, 5.466], [8.075, 7.514, 11.345], [4.959, 7.824, 14.243], [4.934, 3.655, 16.331], [5.537, 6.919, 13.041], [1.43, 6.865, 7.179], [5.855, 1.377, 11.74], [1.761, 5.754, 6.028], [8.014, 2.91, 10.619], [0.589, 3.999, 10.102], [8.563, 4.352, 5.196], [1.917, 7.051, 12.279], [5.712, 1.647, 7.58], [3.416, 7.944, 10.351], [5.797, 2.002, 6.009], [9.271, 8.603, 11.702], [2.737, 7.598, 7.809], [9.898, 2.016, 5.5], [8.367, 3.135, 21.979], [9.841, 10.134, 23.364], [1.382, 0.077, 17.912], [9.843, 3.134, 23.364], [2.004, 8.384, 22.26], [9.828, 4.638, 19.516], [0.637, 4.882, 23.731], [3.117, 6.634, 21.976], [8.492, 2.019, 14.155], [5.838, 6.636, 21.782], [8.696, 1.385, 23.792], [3.445, 4.884, 23.79], [8.365, 6.637, 21.98], [1.188, 1.523, 15.363], [5.82, 3.155, 19.628], [0.579, 10.258, 19.684], [0.636, 8.385, 23.734], [1.268, 8.604, 15.657], [5.837, 10.134, 21.783], [5.64, 10.058, 19.741], [1.295, 8.371, 20.058], [0.558, 6.502, 19.63], [0.59, 3.133, 21.776], [5.885, 1.384, 23.739], [3.119, 3.134, 21.975], [8.696, 8.386, 23.792], [4.591, 3.133, 23.366], [4.499, 1.186, 19.466], [7.254, 1.385, 22.268], [3.444, 1.385, 23.789], [4.517, 4.803, 19.745], [2.623, 10.172, 13.322], [7.256, 4.885, 22.266], [6.353, 4.458, 16.309], [5.542, 6.709, 19.603], [8.105, 8.456, 18.217], [0.588, 10.133, 21.777], [7.002, 4.94, 20.056], [0.588, 6.635, 21.777], [8.697, 4.887, 23.791], [3.001, 1.391, 18.1], [7.252, 8.386, 22.269], [2.006, 4.882, 22.26], [1.927, 3.173, 18.1], [3.115, 5.019, 18.225], [0.217, 10.304, 16.023], [9.499, 4.852, 16.734], [4.588, 10.134, 23.367], [9.241, 9.836, 19.14], [7.457, 3.073, 18.342], [4.552, 8.464, 19.783], [8.274, 5.02, 18.236], [2.005, 1.384, 22.26], [9.841, 6.635, 23.363], [9.411, 6.924, 18.594], [5.885, 4.883, 23.736], [1.85, 1.386, 20.157], [4.588, 6.633, 23.366], [5.84, 3.133, 21.782], [8.286, 1.178, 18.459], [7.081, 8.314, 20.109], [6.87, 10.134, 18.08], [3.443, 8.384, 23.788], [4.603, 3.086, 17.84], [0.636, 1.385, 23.731], [6.982, 1.357, 20.178], [1.857, 4.931, 20.133], [9.871, 1.683, 19.558], [0.668, 3.162, 19.705], [3.116, 10.134, 21.976], [8.365, 10.135, 21.98], [5.884, 8.384, 23.741], [3.713, 0.663, 16.525], [6.92, 6.737, 17.887], [9.025, 0.561, 12.757], [10.528, 6.984, 16.285], [1.16, 8.634, 13.47], [10.296, 6.745, 14.145], [6.104, 5.64, 13.87], [1.486, 6.216, 17.878], [6.815, 3.56, 13.999], [9.962, 3.013, 15.386], [10.035, 10.001, 14.206], [5.352, 6.539, 15.961], [1.485, 2.369, 12.256], [3.238, 1.215, 14.577], [9.329, 1.277, 16.787], [9.268, 8.72, 16.634], [2.653, 0.745, 11.36], [4.306, 6.608, 17.988], [3.752, 4.808, 16.222], [6.736, 2.893, 11.688]]}, "run_times": ["melt and quench of 2 cells with the learned potential PET-MAD, 64 runs (164 atoms): 2,868 to 4,470 s each on 4 vCPUs (AMD EPYC, Intel Xeon).", "r²SCAN relaxation in VASP, 128 runs (164 atoms): 917 to 5,126 s each on 16 vCPUs (AMD EPYC, Intel Xeon).", "HSE06 single point in VASP, 4 runs (164 atoms): 1,371 to 2,022 s each on 16 vCPUs (AMD EPYC, Intel Xeon)."]}